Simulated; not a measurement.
{"formula": "PaOSeI", "space_group": "R3m", "property": "orbital make-up of the electronic states", "method": {"name": "r²SCAN+rVV10, with Löwdin's projections of the states", "program": "our DFT code", "known_error": "In our tests on 61 crystals, our DFT code and VASP agreed within 0.05 eV on a centre and 1 point on a share nine times in ten, but another choice of orbitals often changes a share by 10 to 60% of itself, and typically moves a centre by 0.1 eV, or by 0.3 for an early metal's d and 0.7 for a metal's p."}, "notes": ["Our DFT code projects the states on free atoms' orbitals, made orthogonal by Löwdin's method, and our own script averages over energy, so counts and shares are approximate.", "A shell's centre is the mean energy of the middle 80% of its filled states, over all its element's atoms, and its marks are the means around their 10% and 90% points. Its count includes its share of the bonds, so a formally empty shell has one too.", "What a shell has below the lowest energy that is counted, as in the 2s bands of N, O and F, is left out, so its count can be short.", "Energies are from the valence-band top, and states are counted down to −12 eV. A shell may have gaps between its marks, so its centre is a mean and needn't be a level. Weight in a distant band can pull a mark far out, and the centre too.", "In reality the 5f states of Pa are much changed by spin–orbit coupling and by correlation, which are left out, so their figures are only a rough guide.", "The shares of the highest filled and the lowest empty state are means over any states that are degenerate with them. Those within 0.3 eV can differ, since a flatter band nearby can outweigh that state.", "The rest of the states lies in shells that aren't named, such as most elements' outer s, or in no orbital, as between the atoms. Most metals' empty p shells aren't projected on, so their neighbours' counts and shares take in part of that weight.", "The d shell of Pa is wide enough to take in part of the neighbours' states, so its weight in the filled states can be too high.", "These states are calculated without spin–orbit coupling, which would split I 5p and Se 4p, and could mix or swap the make-up of the band edges.", "The remaining notes are on the crystal's structure and ground state.", "Few compounds of Pa have been made, so a missing competing phase is likelier than usual.", "The ground state's two gaps alone don't show whether spin–orbit coupling has inverted the bands.", "Where empty 5f levels set the gap, that in r²SCAN+rVV10 can be far narrower than a hybrid functional's, and we haven't tested it against measurement.", "With spin–orbit coupling a gap in r²SCAN+rVV10 is usually too narrow, unless the bands are inverted, so it needn't be nearer the real one than the gap without."], "values": {"filled_shells": {"Pa 6d": {"electrons_per_atom": 2.0, "centre_eV": -3.9, "lower_mark_eV": -6.9, "upper_mark_eV": -1.5}, "Pa 5f": {"electrons_per_atom": 1.6, "centre_eV": -2.34, "lower_mark_eV": -5.2, "upper_mark_eV": -0.9}, "O 2p": {"electrons_per_atom": 4.5, "centre_eV": -4.8, "lower_mark_eV": -5.9, "upper_mark_eV": -2.2}, "Se 4p": {"electrons_per_atom": 4.2, "centre_eV": -1.86, "lower_mark_eV": -3.5, "upper_mark_eV": -0.9}, "I 5p": {"electrons_per_atom": 5.0, "centre_eV": -2.19, "lower_mark_eV": -3.9, "upper_mark_eV": -0.8}}, "shares_within_0.3_eV_of_the_valence_band_top_percent": {"I 5p": 60, "Se 4p": 20, "Pa 5f": 13, "O 2p": 5, "Pa 6d": 1, "the rest": 1}, "shares_within_0.3_eV_of_the_conduction_band_bottom_percent": {"Pa 5f": 86, "Pa 6d": 5, "Se 4p": 4, "I 5p": 2, "O 2p": 1, "the rest": 1}, "shares_of_the_highest_filled_state_percent": {"I 5p": 62, "Se 4p": 19, "Pa 5f": 12, "O 2p": 5, "the rest": 1}, "shares_of_the_lowest_empty_state_percent": {"Pa 5f": 81, "Se 4p": 7, "Pa 6d": 7, "I 5p": 2, "O 2p": 1, "the rest": 2}}, "structure": {"cell": {"a": 3.88, "c": 22.337}, "sites": [["Pa", "3a", 0, 0, 0], ["O", "3a", 0, 0, 0.3254], ["Se", "3a", 0, 0, 0.7478], ["I", "3a", 0, 0, 0.5575]], "relaxed_in": "r²SCAN+rVV10", "starting_structure": "a calculated one from the Alexandria database"}, "ground_state": {"method": "r²SCAN+rVV10", "program": "our DFT code", "energy_above_hull_meV_per_atom": 0, "magnetic_order": "none"}, "run_times": {"this_property": ["Our DFT code, r²SCAN+rVV10 single point with density of states (4 atoms, 9×9×9 k-mesh, 17×17×17 k-mesh for the density of states): 56 s on 16 vCPUs (Intel Xeon)."]}}